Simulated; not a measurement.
{"formula": "Sr2MgFeO6", "space_group": "Fm-3m", "property": "optical response and colour of a metal", "method": {"name": "r²SCAN+U (U = 2.5 eV on Fe)", "program": "dft", "known_error": "In our tests on 21 metals, its reflectance near 633 nm missed the measured one by 4 percentage points in the median, but by 19 to 28 in copper, TiN and AuAl₂, and in an earlier test by 38 in VN."}, "notes": ["The spectrum is that of independent particles, without local fields or spin–orbit coupling. The free electrons' damping isn't calculated, but taken as 0.1 eV. The transitions between bands are smeared by 0.1 eV, and their lifetimes, which would smooth peaks and dips, are left out.", "A reflectance is a flat surface's at normal incidence, and the colour is that of its mirror reflection in daylight. They and ε are means over polarisations. The film is free-standing and has that mean ε, and the sunlight is AM1.5G. The sphere is far smaller than the wavelength, and a value for a range is a mean over photon energy.", "These are the figures of the magnetic order that is given, and can change much with that order. The plasma energy and colour can be far off if the moments are false.", "The lowest plasmon is taken as the first energy at which ε₁ rises through zero with an ε₂ under 2, or under 5 if that zero is sharp. The strongest peak of energy loss can lie far higher.", "The remaining notes are on the crystal's structure and ground state.", "r²SCAN+U can choose the wrong magnetic order, or give one to a crystal that really has none."], "caution": "The crystal's structure or ground state is in some doubt; see the notes after the results.", "values": {"unscreened_plasma_energy_of_free_electrons_eV": 2.1, "lowest_plasmon_eV": 1.06, "interband_onset_eV": null, "width_of_clear_window_above_plasmon_eV": 0.0, "reflectance_percent": {"450 nm": 41, "550 nm": 32, "633 nm": 24, "650 nm": 22}, "permittivity_at_633_nm": {"ε1": 8.5, "ε2": 0.65}, "interband_ε2": {"0.5 eV": 9.2, "0.75 eV": 2.9, "1 eV": 1.3, "1.25 eV": 0.53, "1.5 eV": 0.29, "2 eV": 1.0, "3 eV": 5.9, "5 eV": 3.2}, "colour_CIELAB": {"L*": 63, "a*": -4, "b*": -11, "C*": 12}, "sunlight_absorbed_by_an_opaque_piece_percent": 72, "daylight_through_a_10_nm_film_percent": 54, "absorption_of_a_small_sphere_in_water_um2_per_um3": {"400 to 700 nm": 16, "700 to 1350 nm": 5.5}, "mean_interband_ε2_from_800_to_2500_nm": 2.0}, "structure": {"cell": {"a": 7.736}, "sites": [["Sr", "8c", 0.25, 0.25, 0.25], ["Mg", "4a", 0, 0, 0], ["Fe", "4b", 0.5, 0.5, 0.5], ["O", "24e", 0.2625, 0, 0]], "relaxed_in": "r²SCAN+U (U = 2.5 eV on Fe)", "starting_structure": "a calculated one from the Alexandria database"}, "ground_state": {"method": "r²SCAN+U", "program": "dft", "energy_above_hull_meV_per_atom": 57, "magnetic_order": "ferromagnetic"}, "notes_on_the_results": {"notes": ["With the transitions between bands, the lowest plasmon lies at 1.06 eV, where the mean ε₁ rises through zero and ε₂, with the free electrons' part, is 1.5.", "Up to 8 eV, the mean ε₂ of the transitions between bands has local peaks of 11 at 2.7 eV, 3.6 at 4.0 eV, 3.5 at 4.9 eV and 2.8 at 6.3 eV. It is already over 1 at 0.3 eV, the lowest energy that is looked at, so no onset is given. But it falls under 1 higher up. Counting only energies below 5 eV, it stays there longest from 1.09 eV, and that stretch ends at 2.00 eV. It is over 1 at the plasmon, so no clear window, in which it would stay under 1, opens there.", "Between 0.5 and 5 eV, a small sphere of it in water absorbs with its most prominent peak at 3.12 eV, where its cross-section for each volume is 56 μm² per μm³ and ε is −0.77 + 4.2i. The sphere's plasmon needs ε₁ near −3.5 and a small ε₂.", "The remaining notes are on the crystal's structure and ground state.", "The Fe ions lie on a symmetry axis and, by a rough count from the net moment, may have their d level partly filled. Uniform strains that split it led to no clearly lower state, but no run started from a Jahn–Teller distortion that alternates from ion to ion. So r²SCAN+U could have missed a gap that needs such a distortion, or an order of the orbitals or charges.", "The crystal comes out as a metal with its U, which suits insulators: a U favours moments, and an order of charges or orbitals that would open a gap can be missed."]}, "run_times": {"this_property": ["r²SCAN+U single point with independent-particle optics (10 atoms, 1,024 k-points, 96 bands, k·p interpolation between the k-points, spin-polarised): 71 s on 4 vCPUs (AMD EPYC)."]}}